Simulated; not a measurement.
{"formula": "TlHoSe2", "space_group": "R-3m", "property": "band gap under pressure", "method": {"name": "r²SCAN+rVV10, from cells of slightly less and more volume with the shape and atoms relaxed, at 0 K", "program": "our DFT code", "known_error": "In our tests of r²SCAN on nine mostly stiff crystals without moments, the gap's dE/d ln V was on average 1.0 eV from the measured one and its dE/dP 7 meV per GPa, though a soft crystal's error per GPa can be many times that; none of those tests used our PAW files with 4f in the core."}, "notes": ["With 4f held in the core, the band edges are those of the other electrons, and the real crystal may have a 4f level between them.", "The slopes leave out spin–orbit coupling, which can change them.", "The remaining notes are on the crystal's structure and ground state.", "Ho is calculated as trivalent, with its 4f electrons held in the core, so their moment and levels are left out. Its PAW file is pslibrary's, regenerated with an added f projector that was set by agreement with VASP.", "The gap in r²SCAN+rVV10 is typically 20 to 30% too narrow, by our tests.", "With spin–orbit coupling a gap in r²SCAN+rVV10 is usually too narrow, so it needn't be nearer the real one than the gap without.", "The ground state's values with spin–orbit coupling are our DFT code's without it, plus the changes that VASP finds in r²SCAN, since our DFT code can't add it with our PAW files that hold 4f electrons in the core."], "caution": "Some of these results are doubtful; see the notes after them.", "values": {"gap_slope_with_pressure_meV_per_GPa": null, "gap_slope_with_log_volume_eV": null, "least_direct_gap_slope_with_log_volume_eV": 0.76, "hydrostatic_bulk_modulus_GPa": 47.1}, "structure": {"cell": {"a": 4.108, "c": 23.094}, "sites": [["Tl", "3a", 0, 0, 0], ["Ho", "3b", 0, 0, 0.5], ["Se", "6c", 0, 0, 0.2349]], "relaxed_in": "r²SCAN+rVV10", "starting_structure": "a calculated one from the Materials Project"}, "ground_state": {"method": "r²SCAN+rVV10", "program": "our DFT code", "energy_above_hull_meV_per_atom": 0, "band_gap_eV": 1.41, "band_gap_with_spin_orbit_eV": 1.3, "magnetic_order_without_4f_moments": "none"}, "notes_on_the_results": {"notes": ["With 2% less and more volume (steps of 0.02 in ln V), and the shape and atoms relaxed, the pressure changes by +0.99 and −0.90 GPa, which is a bulk modulus of 47.1 GPa. Each 1% of volume changes a by 0.34% and c by 0.32%.", "The r²SCAN+rVV10 gap changes by −72 meV when squeezed and by +53 meV when stretched. Those make no single slope. The squeezed side alone gives a dE/d ln V of 3.58 eV and the stretched side 2.65, and neither counts as a result.", "The least direct gap changes by −19 meV when squeezed and by +12 meV when stretched, so its dE/d ln V is 0.76 eV and its dE/dP is −16.1 meV per GPa. The two sides differ, so that slope is rough.", "A slope of under 1 eV in the volume is within the method's error, so even its sign is unsure.", "The remaining notes are on the crystal's structure and ground state.", "The ground state's band edges weren't searched for again with spin–orbit coupling, so its gap with that may be too wide."]}, "run_times": {"this_property": ["Our DFT code, r²SCAN+rVV10 relaxation in a fixed cell, 5 runs (4 atoms, 392 k-points): from 13 s (1 step) to 27 s (3 steps) on 4 vCPUs (AMD EPYC), summing to 93 s.", "Our DFT code, r²SCAN+rVV10 single point with band energies, 3 runs (4 atoms, 100 k-points, bands at 40 k-points): 7 to 9 s each on 4 vCPUs (AMD EPYC), summing to 24 s.", "Together these used 7.8 vCPU-minutes."]}}